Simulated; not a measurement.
{"formula": "Sr2Sb2O2Se3", "space_group": "C2/m", "property": "electric field gradients and quadrupole couplings", "method": {"name": "r²SCAN", "program": "dft", "known_error": "In our tests on 74 crystals, 83 quadrupole couplings of various elements lay typically 10% from the measured ones, and within 25% four times in five, though small ones can be far off."}, "notes": ["The gradients are for atoms at rest. Vzz is the tensor's principal value of largest size. A coupling is the size of eQVzz/h, for the isotope's tabulated quadrupole moment Q (Stone, IAEA, INDC(NDS)-0833, 2021). A site's number counts its element's sites in the structure's order.", "Spin–orbit coupling is left out, which can move the gradients at and beside Sb. In our tests it moved some heavy elements' by next to nothing, and Bi's in Bi₂Se₃ by over half.", "The remaining notes are on the crystal's structure and ground state.", "A measured crystal that otherwise matches it is reported with a distortion to a lower symmetry, which the calculated one lacks."], "caution": "Some of these results are doubtful; see the notes after them.", "structure": {"cell": {"a": 13.394, "b": 4.036, "c": 9.561, "beta": 123.43}, "sites": [["Sr", "4i", 0.1021, 0, 0.3938], ["Sb", "4i", 0.3082, 0, 0.8553], ["O", "4i", 0.3137, 0, 0.6547], ["Se", "2a", 0, 0, 0], ["Se", "4i", 0.3686, 0, 0.2966]], "relaxed_in": "r²SCAN", "starting_structure": "a calculated one from the Alexandria database"}, "values": {"sites": {"Sr": {"Vzz_1e21_V_per_m2": 3.67, "asymmetry": 0.93, "isotope": "87Sr", "quadrupole_coupling_size_MHz": 27.0, "highest_NQR_line_MHz": 4.18}, "Sb": {"Vzz_1e21_V_per_m2": -22.3, "asymmetry": 0.07, "Vzz_axis": "towards a neighbouring O", "isotope": "121Sb", "quadrupole_coupling_size_MHz": 293, "highest_NQR_line_MHz": 87.7}, "O": {"Vzz_1e21_V_per_m2": 8.77, "asymmetry": 0.03, "isotope": "17O", "quadrupole_coupling_size_MHz": 5.43, "highest_NQR_line_MHz": 1.63}, "Se1": {"Vzz_1e21_V_per_m2": -22.9, "asymmetry": 0.35}, "Se2": {"Vzz_1e21_V_per_m2": -18.9, "asymmetry": 0.09}}}, "ground_state": {"method": "r²SCAN", "program": "dft", "energy_above_hull_meV_per_atom": 0, "magnetic_order": "none"}, "notes_on_the_results": {"notes": ["By Löwdin's projections, Sb's p orbital along the axis of Vzz holds 0.74 electrons, and the two across it 0.76 each on average. These counts move charge from anions to cations, so they compare only between sites with like neighbours, and to about 0.03 electron. In our tests an imbalance of under 0.2 electron followed the gradient poorly.", "Where the asymmetry is near 1, Vzz's sign and axis say little.", "The remaining notes are on the crystal's structure and ground state.", "Without spin–orbit coupling, a narrow gap in r²SCAN of a compound of Sb, Te, Hg or Tl can be too wide as well as too narrow."]}, "run_times": {"this_property": ["r²SCAN single point with electric field gradients (9 atoms, 200 k-points): 9 s on 4 vCPUs (AMD EPYC).", "r²SCAN single point (9 atoms, 200 k-points): 13 s on 4 vCPUs (AMD EPYC).", "Together these used 88 vCPU-seconds."]}}